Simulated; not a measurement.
{"formula": "MgTi2O5", "space_group": "Cmcm", "property": "an error bar on a formation energy", "method": {"name": "BEEF-vdW's ensemble, starting from the crystal as relaxed in r²SCAN", "program": "VASP 6.6.1", "settings": {"compare": "elements"}, "run_in": "BEEF-vdW", "as_run": ["Energies in BEEF-vdW, by VASP. Each spread is one standard deviation over its ensemble of functionals, with the structures and densities held.", "The crystal was relaxed again in BEEF-vdW, without spin, as its ground state had no moments, and its volume grew by 3.6%."], "by_quantity": ["formation energy: BEEF-vdW, with its ensemble's spread"], "in_general": "The crystal, its elements and competing phases are relaxed in BEEF-vdW, a trained functional with an ensemble of variants (Wellendorff et al., 2012). Of our 124 nonmagnetic compounds, 65% had a measured enthalpy within one spread. BEEF-vdW's formation enthalpies were 0.18 eV per atom too shallow for insulators, 0.12 for carbides, nitrides and borides, and about right for intermetallics. The spread misses errors that all variants share, as in NiO. VASP gives the energies, their parts, forces and stresses, and ASE makes the ensemble's members from the parts. Our own scripts step the structures to their minima, take differences between phases, and work out the members' spread and shares.", "caveats": ["Real samples have Mg and Ti partly exchanged. This is the fully ordered structure."]}, "notes": ["Energies in BEEF-vdW, by VASP. Each spread is one standard deviation over its ensemble of functionals, with the structures and densities held.", "It wasn't set against any competing phase."], "structure": {"cell": {"a": 3.728, "b": 9.724, "c": 10.015}, "sites": [["Mg", "4c", 0, 0.196, 0.25], ["Ti", "8f", 0, 0.1328, 0.5672], ["O", "4c", 0, 0.7833, 0.25], ["O", "8f", 0, 0.0465, 0.113], ["O", "8f", 0, 0.3137, 0.0623]], "relaxed_in": "r²SCAN", "starting_structure": "a calculated one from the Materials Project"}, "values": {"formation_energy_in_BEEF-vdW_in_eV_per_atom": -3.017, "spread_of_the_formation_energy_over_BEEF-vdW's_ensemble_in_eV_per_atom": 0.292}, "notes_on_the_results": {"notes": ["The crystal was relaxed again in BEEF-vdW, without spin, as its ground state had no moments, and its volume grew by 3.6%.", "Formation energy: −3.017 eV per atom, with a spread of 0.292, from hcp Mg (space group P6_3/mmc), hcp Ti (space group P6_3/mmc) and O₂ molecules."], "on_the_method": {"uncertainty_of_the_calculation": {"formation energy": "0.29 eV per atom"}}}, "run_times": {"this_calculation": ["VASP, BEEF-vdW single point, 2 runs (16 atoms): 28 s (24 k-points, light settings) and 58 s (108 k-points) on 32 vCPUs (Intel Xeon).", "The learned potential PET-OMat, finite-difference Hessian to precondition DFT's relaxation (16 atoms): 12 s on 4 vCPUs (Intel Xeon).", "VASP, BEEF-vdW relaxation (16 atoms, 24 k-points, 4 steps): 1.7 min on 32 vCPUs (Intel Xeon).", "VASP, BEEF-vdW single point with its error ensemble (16 atoms, 108 k-points): 65 s on 32 vCPUs (Intel Xeon).", "VASP, BEEF-vdW single point with its error ensemble, 3 runs (2 atoms): from 26 s (3,179 k-points) to 4.4 min (1 k-point, spin-polarised) on 16 vCPUs (AMD EPYC), summing to 5.3 min.", "Together these used 3.7 vCPU-hours."]}}